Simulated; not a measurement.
{"formula": "Sc3ZrZn4", "space_group": "P4/mmm", "property": "plasma frequency and Fermi velocity", "method": {"name": "r²SCAN", "program": "The DFT code and BoltzTraP2 26.3.1", "known_error": "In our tests on 28 metals, its plasma frequencies missed the measured ones by 13% in the median and were mostly too high, most of all in the magnets Fe and FeSn, at 1.7 and 2.6 times the measured."}, "notes": ["BoltzTraP2 interpolated the bands from 156 irreducible k-points. The sums over the Fermi surface are at 300 K, without spin–orbit coupling. The plasma frequency is Drude's, unscreened. All electrons are taken to have one mean free path λ, which isn't calculated. Correlations that make electrons heavier are left out.", "These are the figures of the magnetic order that is given, and can change much with that order."], "caution": "The crystal's structure or ground state is in some doubt; see the notes after the results.", "structure": {"cell": {"a": 3.32, "c": 13.382}, "sites": [["Sc", "1a", 0, 0, 0], ["Sc", "2g", 0, 0, 0.2504], ["Zr", "1b", 0, 0, 0.5], ["Zn", "2h", 0.5, 0.5, 0.1271], ["Zn", "2h", 0.5, 0.5, 0.3727]], "relaxed_in": "r²SCAN", "starting_structure": "a calculated one from the Alexandria database"}, "values": {"plasma_frequency_eV": 3.39, "rms_fermi_velocity_1e5_m_per_s": 3.44, "resistivity_times_mean_free_path_1e-16_ohm_m2": 16.5, "lowest_plasma_frequency_eV": 2.72, "highest_plasma_frequency_eV": 3.68, "resistivity_times_mean_free_path_along_best_axis_1e-16_ohm_m2": 14.2, "resistivity_times_mean_free_path_along_worst_axis_1e-16_ohm_m2": 24.0, "spin_polarisation_of_current_percent": -5}, "ground_state": {"method": "r²SCAN", "program": "dft", "energy_above_hull_meV_per_atom": 5, "magnetic_order": "ferromagnetic", "kind_of_order_is_decided_in_this_method": false}, "notes_on_the_results": {"notes": ["The plasma frequency is 3.68 eV in the ab plane and 2.72 along c, with a root mean square of 3.39.", "The resistivity times λ is 14.2 × 10⁻¹⁶ Ω m² in the ab plane and 24.0 along c, with a harmonic mean of 16.5.", "The mean plasma frequency is 2.33 eV for the majority spin and 2.46 eV for the minority spin, which add in squares. In these sums the two spins have 0.36 and 0.32 states per eV and atom, with root-mean-square velocities of 3.25 and 3.65 × 10⁵ m/s. With one relaxation time, the current's spin polarisation is 5%, in favour of the minority spin.", "The remaining notes are on the crystal's structure and ground state.", "The magnetic order is undecided, since the lowest states are too close to rank with confidence. DFT often gives a metal weak moments that the real one lacks, so this one's may not be real."]}, "run_times": {"this_property": ["r²SCAN single point with band energies, 3 runs (8 atoms, 676 k-points, spin-polarised): from 14 s (bands at 63 k-points) to 23 s (bands at 320 k-points) on 16 vCPUs (AMD EPYC), summing to 59 s.", "BoltzTraP2, band interpolation and Boltzmann transport, 2 runs (8 atoms): 5 s (13 bands, 63 irreducible k-points) and 9 s (14 bands, 156 irreducible k-points) on 4 vCPUs (AMD EPYC).", "Together these used 17 vCPU-minutes."]}}